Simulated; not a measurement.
{"formula": "C14H12N2O4", "space_group": "P-1", "property": "spin–orbit splittings at the band edges", "method": {"name": "r²SCAN with spin–orbit coupling", "program": "dft", "known_error": "In our tests on 11 semiconductors with no atom heavier than tellurium, r²SCAN's split-off energies were typically 5% under the measured ones (in Carrier and Wei, arXiv:cond-mat/0403409), while its gaps are usually too narrow, and its spin splittings have had only one test against measurement (Sakano et al., arXiv:1205.3005)."}, "notes": ["The bands, and so the gap, were made self-consistent with spin–orbit coupling, with no atom moved.", "The crystal has an inversion, which with time reversal keeps every level twofold, so no band's spins are split.", "Coordinates of k are in the reciprocal axes of the conventional cell.", "The remaining notes are on the crystal's structure and ground state.", "In a crystal of molecules, the gap in r²SCAN+rVV10 was typically 35 to 45% narrower than by G₀W₀ in our tests."], "structure": {"cell": {"a": 3.69, "b": 7.848, "c": 10.603, "alpha": 73.91, "beta": 86.92, "gamma": 80.39}, "sites": [["C", "2i", -0.014, 0.4549, 0.2185], ["C", "2i", 0.0593, 0.6917, 0.675], ["C", "2i", 0.1057, 0.2105, 0.8777], ["C", "2i", 0.112, 0.1216, 0.3263], ["C", "2i", 0.1632, 0.3736, 0.7729], ["C", "2i", 0.3596, 0.353, 0.6614], ["C", "2i", 0.3972, 0.5069, 0.5608], ["H", "2i", 0.0962, 0.9651, 0.6642], ["H", "2i", 0.1546, 0.8805, 0.9646], ["H", "2i", 0.1415, 0.4355, 0.1327], ["H", "2i", 0.2733, 0.1177, 0.2378], ["H", "2i", 0.2898, 0.0643, 0.4117], ["H", "2i", 0.4775, 0.2218, 0.6512], ["O", "2i", 0.1126, 0.7606, 0.026], ["O", "2i", 0.2506, 0.0597, 0.8716], ["N", "2i", 0.2483, 0.6717, 0.5675]], "relaxed_in": "r²SCAN+rVV10", "starting_structure": "a measured one from the Crystallography Open Database"}, "values": {"r²SCAN_gap_without_the_coupling_eV": 2.92, "r²SCAN_gap_with_the_coupling_eV": 2.92, "valence_top_at": "near k = (0.42, 0.18, 0.4)", "conduction_bottom_at": "zone-boundary point k = (0.5, 0.5, 0)", "valence_spin_splitting_meV": 0, "valence_spin_splitting_coefficient_α_eV_Å": 0, "conduction_spin_splitting_meV": 0, "conduction_spin_splitting_coefficient_α_eV_Å": 0}, "ground_state": {"method": "r²SCAN+rVV10", "program": "dft", "energy_above_hull_meV_per_atom": 181, "magnetic_order": "none"}, "notes_on_the_results": {"notes": ["Without the coupling, neither edge is a threefold level that lies clear of the other bands, so no split-off energy is given.", "The remaining notes are on the crystal's structure and ground state.", "Its volume ends 6% smaller than in the measured structure from which it began. The calculation leaves out thermal and zero-point expansion."]}, "run_times": {"this_property": ["r²SCAN single point, 2 runs (32 atoms): 6 s (36 k-points) and 6 s (150 k-points) on 16 vCPUs (AMD EPYC).", "r²SCAN single point with band energies, 2 runs (32 atoms, 36 k-points): 5 s (bands at 132 k-points) and 6 s (bands at 22 k-points) on 16 vCPUs.", "r²SCAN+SOC single point with band energies (32 atoms, 36 k-points, with a search for the band edges over many further k-points): 18 s on 16 vCPUs (Intel Xeon).", "Together these used 11 vCPU-minutes."]}}